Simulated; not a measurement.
{"formula": "Na6PbBr8", "space_group": "Fm-3m", "property": "refractive index and optical absorption", "method": {"name": "r²SCAN with spin–orbit coupling, by independent particles, with the shift that would give HSE06's gap without the coupling, and without excitons, local fields or phonons", "program": "dft", "known_error": "In our tests it missed 15 measured gaps of compounds of Tl, Pb or Bi by 0.4 eV on average, mostly too low, and eight refractive indices were 4% too high."}, "notes": ["Each transition is smeared by 0.1 eV, which limits how well an onset is placed.", "In our tests on five halides of Tl or Pb, HSE06's gap with the coupling was 0.4 to 1.0 eV narrower than the measured one.", "The remaining notes are on the crystal's structure and ground state.", "Without spin–orbit coupling, the gap in r²SCAN+rVV10 of a halide of Tl or Pb is typically about 10% too narrow.", "With spin–orbit coupling a gap in r²SCAN+rVV10 is usually too narrow, so it needn't be nearer the real one than the gap without."], "values": {"refractive_index_at_long_wavelengths": 1.83, "electronic_permittivity": 3.36, "refractive_index_at_589_nm": 1.89, "abbe_number": 19, "onset_of_direct_absorption_at_1_per_μm_eV": 4.13, "onset_above_band_gap_eV": 0.34, "onset_of_direct_absorption_at_10_per_μm_eV": 4.13, "direct_absorption_at_589_nm_per_μm": 0, "efficiency_of_an_ideal_solar_cell_0.5_μm_thick_by_direct_absorption_percent": 0.0}, "structure": {"cell": {"a": 11.863}, "sites": [["Na", "24d", 0, 0.25, 0.25], ["Pb", "4a", 0, 0, 0], ["Br", "8c", 0.25, 0.25, 0.25], ["Br", "24e", 0.2538, 0, 0]], "relaxed_in": "r²SCAN+rVV10", "starting_structure": "a calculated one from the Alexandria database"}, "ground_state": {"method": "r²SCAN+rVV10", "program": "dft", "energy_above_hull_meV_per_atom": 13, "magnetic_order": "none"}, "notes_on_the_results": {"notes": ["Every transition is moved up by 0.43 eV, which without the coupling would make the least direct gap 4.73 eV, as in HSE06. The coupling narrows r²SCAN's least direct gap by 0.60 eV, to 3.70 eV, which the shift makes 4.13 eV. It narrows r²SCAN's band gap by 0.74 eV, and the same change turns the 4.53 eV in HSE06 into 3.79 eV.", "Up to 11 eV, the mean ε₂, smoothed by 0.1 eV, has peaks of 3.1 at 5.4 eV, 3.2 at 6.6 eV and 5.1 at 9.0 eV.", "Without the coupling, by the same functional and shift, absorption would reach 1 per μm at 4.73 eV, which is 0.20 eV above its band gap of 4.53 eV; the index at 589 nm would be 1.87; the Abbe number would be 23.8; a film's efficiency would be 0.0%."]}, "run_times": {"this_property": ["r²SCAN single point, 2 runs (15 atoms): 4 s (3×3×3 k-mesh) and 9 s (5×5×5 k-mesh) on 4 vCPUs (AMD EPYC).", "r²SCAN single point with band energies, 3 runs (15 atoms, 3×3×3 k-mesh): from 6 s (bands at 22 k-points) to 16 s (bands at 21 k-points) on 4 vCPUs (AMD EPYC), summing to 28 s.", "HSE06 single point with band energies (15 atoms, 16 k-points, bands at 2 k-points): 14 s on 16 vCPUs (AMD EPYC).", "r²SCAN+SOC single point with band energies (15 atoms, 3×3×3 k-mesh, with a search for the band edges over many further k-points): 8 s on 16 vCPUs (AMD EPYC).", "r²SCAN+SOC single point with independent-particle optics (15 atoms, 3×3×3 k-mesh, 18×18×18 k-mesh for the optics, 274 bands): 6.0 min on 16 vCPUs (AMD EPYC).", "r²SCAN single point with independent-particle optics (15 atoms, 3×3×3 k-mesh, 18×18×18 k-mesh for the optics, 137 bands): 70 s on 16 vCPUs (Intel Xeon).", "r²SCAN single point with independent-particle optics (15 atoms, 4×4×4 k-mesh, 137 bands, k·p interpolation between the k-points): 21 s on 4 vCPUs (AMD EPYC).", "Together these used 2.1 vCPU-hours."]}}